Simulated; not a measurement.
{"formula": "ZrRhIn5", "space_group": "P4/mmm", "property": "phonon-limited electrical resistivity", "method": {"name": "Harmonic phonons and their coupling to the electrons by linear response in r²SCAN, without spin–orbit coupling, and then the Boltzmann equation, whose result our own script scales to the converged plasma energy", "program": "dft", "known_error": "In our tests it gave 0.35 to 1.6 times the measured resistivities of 37 compounds, and typically 0.85 times."}, "notes": ["The mesh of phonons stands for a supercell 12 Å wide. The electrons' smearing of 0.4 eV, with which the phonons were calculated, can hide a weak charge-density wave. For the sums over the Fermi surface, the phonons and their coupling were interpolated onto a much denser mesh.", "The resistivity that is given without an axis is the inverse of the conductivity's mean over directions, the mean free path is a mean too, and the plasma energy a root mean square.", "In our tests on 20 superconductors, λ in r²SCAN was typically 1.5 times the value inferred from experiment."], "values": {"resistivity_300K_microohm_cm": 20, "resistivity_by_axis_300K_microohm_cm": {"a": 17, "c": 34}, "resistivity_rise_300K_percent_per_K": 0.35, "resistivity_77K_microohm_cm": 4.0, "resistivity_of_8nm_wire_along_best_of_three_axes_300K_microohm_cm": 30, "current_weighted_mean_free_path_300K_nm": 8.8, "drude_lifetime_300K_fs": 9.9, "electronic_thermal_conductivity_by_wiedemann_franz_300K_W_per_m_K": 36, "plasma_energy_eV": 4.9, "plasma_energy_by_axis_eV": {"a": 5.5, "c": 3.6}, "root_mean_square_fermi_speed_1e6_m_per_s": 0.77, "states_of_both_spins_at_fermi_level_per_eV_per_atom": 0.34, "electron_phonon_coupling_lambda": 0.44, "transport_electron_phonon_coupling": 0.43, "phonon_energy_below_which_half_of_the_transport_coupling_lies_meV": 11, "phonon_energy_below_which_half_of_the_resistivity_at_77K_lies_meV": 11}, "structure": {"cell": {"a": 4.557, "c": 7.295}, "sites": [["Zr", "1a", 0, 0, 0], ["Rh", "1b", 0, 0, 0.5], ["In", "1c", 0.5, 0.5, 0], ["In", "4i", 0, 0.5, 0.2952]], "relaxed_in": "r²SCAN", "starting_structure": "a calculated one from the Alexandria database"}, "ground_state": {"method": "r²SCAN", "program": "dft", "energy_above_hull_meV_per_atom": 5, "magnetic_order": "none"}, "notes_on_the_results": {"notes": ["In μΩ cm, the resistivity is 1207 times the transport coupling, λ_tr, over the square of the plasma energy in eV, times 0.98 for how fully 300 K excites the phonons, and times 0.97 for the rest: the current favours the states that scatter least, and the bands change within kT of the Fermi level. The rise with temperature and the value at 77 K are by Ziman's formula, which at 77 K lay 10 to 80% above the full Boltzmann equation in our tests.", "The wire is a square one along a, the best of three directions at right angles, whose walls scatter every electron diffusely. Wires in other directions may differ: in our two tests on cubic metals, they gave up to 7% more in NiAl, and about twice as much in ReO₃.", "The mean free path isn't scaled to the converged plasma energy, and its convergence with the mesh for the Fermi surface wasn't checked. With an eighth of the points on the mesh for the Fermi surface, the resistivity comes out within 1%, and changes by up to 2% along single directions, and the wire's differs by under 1%. The full mesh's density of states is within 3% of the converged one. The phonons' own mesh wasn't refined. At q = (0, 0, 0.5), q = (0.5, 0, 0.5) and q = (0.5, 0.5, 0.5) in the reciprocal axes of the cell that is given, where a distortion would double the primitive cell, the phonons are merely interpolated, so an instability there could be missed."]}, "run_times": {"this_property": ["r²SCAN single point, 2 runs (7 atoms): 8 s (64 k-points) and 17 s (576 k-points) on 4 vCPUs (Intel Xeon).", "r²SCAN relaxation (7 atoms, 256 k-points, 3 steps): 14 s on 4 vCPUs (Intel Xeon).", "r²SCAN DFPT electron–phonon coupling with its ground state, Boltzmann resistivity and Eliashberg equations (7 atoms, 216 k-points, 8-point q-mesh, 4,096-point fine k- and q-mesh): 46 min on 16 vCPUs (Intel Xeon).", "Together these used 12 vCPU-hours."]}}